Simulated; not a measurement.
{"formula": "ZrFe2Si2", "space_group": "I4/mmm", "property": "phonon-limited electrical resistivity", "method": {"name": "An attempt at harmonic phonons and their coupling to each spin's electrons by linear response in PBEsol, without spin–orbit coupling", "program": "dft", "known_error": "It leaves out magnons and disorder of the spins, and in our tests it gave 0.24 to 0.79 times the measured resistivities of seven magnets that are ordered at 300 K, and Fe's current a polarisation of 21%, against 77% measured in a film (arXiv:2412.20531)."}, "notes": ["It's in PBEsol since we don't run r²SCAN's linear response on magnets.", "The remaining notes are on the crystal's structure and ground state.", "r²SCAN can give a metal moments that are too large, or that the real one lacks, and can choose the wrong order."], "caution": "The crystal's structure or ground state is in some doubt; see the notes after the results.", "values": {"resistivity_300K_microohm_cm": null}, "structure": {"cell": {"a": 3.676, "c": 10.563}, "sites": [["Zr", "2a", 0, 0, 0], ["Fe", "4d", 0, 0.5, 0.25], ["Si", "4e", 0, 0, 0.3912]], "relaxed_in": "r²SCAN", "starting_structure": "a calculated one from the Materials Project"}, "ground_state": {"method": "r²SCAN", "program": "dft", "energy_above_hull_meV_per_atom": 0, "magnetic_order": "antiferromagnetic"}, "notes_on_the_results": {"notes": ["No value is given. PBEsol loses its moments, so the response would be of another state than the ground state's. Either state may be the real one.", "The remaining notes are on the crystal's structure and ground state.", "The crystal's relaxation moved far from the starting structure."]}, "run_times": {"this_property": ["PBEsol single point, 3 runs (10 atoms): from 12 s (72 k-points, spin-polarised) to 32 s (648 k-points, spin-polarised) on 4 vCPUs (Intel Xeon), summing to 59 s.", "PBEsol relaxation (10 atoms, 256 k-points, spin-polarised, 9 steps): 12 s on 16 vCPUs (AMD EPYC).", "PBEsol relaxation (10 atoms, 294 k-points, 5 steps): 16 s on 4 vCPUs (Intel Xeon).", "Together these used 8.2 vCPU-minutes."]}}